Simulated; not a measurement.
{"formula": "TiNi2Pd", "space_group": "P4/mmm", "property": "plasma frequency and Fermi velocity", "method": {"name": "r²SCAN", "program": "The DFT code and BoltzTraP2 26.3.1", "known_error": "In our tests on 28 metals, its plasma frequencies missed the measured ones by 13% in the median and were mostly too high, most of all in the magnets Fe and FeSn, at 1.7 and 2.6 times the measured."}, "notes": ["BoltzTraP2 interpolated the bands from 360 irreducible k-points. The sums over the Fermi surface are at 300 K, without spin–orbit coupling. The plasma frequency is Drude's, unscreened. All electrons are taken to have one mean free path λ, which isn't calculated. Correlations that make electrons heavier are left out."], "structure": {"cell": {"a": 3.707, "c": 3.656}, "sites": [["Ti", "1a", 0, 0, 0], ["Ni", "2e", 0, 0.5, 0.5], ["Pd", "1c", 0.5, 0.5, 0]], "relaxed_in": "r²SCAN", "starting_structure": "a calculated one from the Alexandria database"}, "values": {"plasma_frequency_eV": 2.59, "rms_fermi_velocity_1e5_m_per_s": 3.67, "resistivity_times_mean_free_path_1e-16_ohm_m2": 35.2, "lowest_plasma_frequency_eV": 2.44, "highest_plasma_frequency_eV": 2.66, "resistivity_times_mean_free_path_along_best_axis_1e-16_ohm_m2": 34.4, "resistivity_times_mean_free_path_along_worst_axis_1e-16_ohm_m2": 36.8}, "ground_state": {"method": "r²SCAN", "program": "dft", "energy_above_hull_meV_per_atom": 55, "magnetic_order": "none"}, "notes_on_the_results": {"notes": ["The plasma frequency is 2.66 eV in the ab plane and 2.44 along c, with a root mean square of 2.59. On their own k-mesh, these sums have 0.24 states per eV and atom at the Fermi level.", "The resistivity times λ is 34.4 × 10⁻¹⁶ Ω m² in the ab plane and 36.8 along c, with a harmonic mean of 35.2."]}, "run_times": {"this_property": ["r²SCAN single point with band energies, 3 runs (4 atoms, 864 k-points): from 9 s (bands at 144 k-points) to 10 s (bands at 360 k-points) on 4 vCPUs (AMD EPYC), summing to 28 s.", "BoltzTraP2, band interpolation and Boltzmann transport, 2 runs (4 atoms, 4 bands): 9 s (144 irreducible k-points) and 18 s (360 irreducible k-points) on 4 vCPUs (AMD EPYC).", "Together these used 3.7 vCPU-minutes."]}}